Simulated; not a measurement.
{"formula": "FeNi4Pt", "space_group": "C2/m", "property": "electric field gradients and quadrupole couplings", "method": {"name": "r²SCAN", "program": "our DFT code", "known_error": "These runs use our DFT code's usual PAW data, as the ground state did."}, "notes": ["The gradients are for atoms at rest. Vzz is the tensor's principal value of largest size. A coupling is the size of eQVzz/h, for the isotope's tabulated quadrupole moment Q (Stone, IAEA, INDC(NDS)-0833, 2021). A site's number counts its element's sites in the structure's order.", "Spin–orbit coupling is left out, which can move the gradients at and beside Pt. In our tests it moved some heavy elements' by next to nothing, and Bi's in Bi₂Se₃ by over half.", "We haven't compared a gradient at Pt with measurement, so the known error doesn't cover it.", "The gradients are those of the magnetic state, whose order, uneven filling of the orbitals or slight distortion can give a site a gradient or an asymmetry that the structure's symmetry forbids. Where it makes a site's atoms differ, the largest is given. An NQR line leaves out the hyperfine field of that order, which would split it.", "The remaining notes are on the crystal's structure and ground state.", "r²SCAN puts the magnetic metals Cr, Fe and Co too low in energy beside many of their compounds, so one that has been made can seem unstable, most of all where that element is among its competing phases.", "r²SCAN can give a metal moments that are too large, or that the real one lacks, and can choose the wrong order."], "caution": "Some of these results are doubtful; see the notes after them.", "values": {"sites": {"Fe": {"Vzz_1e21_V_per_m2": 1.12, "asymmetry": 0.44}, "Ni1": {"Vzz_1e21_V_per_m2": 1.21, "asymmetry": 0.19, "isotope": "61Ni", "quadrupole_coupling_size_MHz": 4.74, "highest_NQR_line_MHz": 2.39}, "Ni2": {"Vzz_1e21_V_per_m2": 1.5, "asymmetry": 0.7, "isotope": "61Ni", "quadrupole_coupling_size_MHz": 5.87, "highest_NQR_line_MHz": 3.16}, "Pt": {"Vzz_1e21_V_per_m2": -3.56, "asymmetry": 0.93, "Vzz_axis": "towards a neighbouring Fe"}}}, "structure": {"cell": {"a": 8.003, "b": 3.597, "c": 5.117, "beta": 108.5}, "sites": [["Fe", "2a", 0, 0, 0], ["Ni", "4i", 0.3289, 0, 0.1591], ["Ni", "4i", 0.3355, 0, 0.6774], ["Pt", "2c", 0, 0, 0.5]], "relaxed_in": "r²SCAN", "starting_structure": "a calculated one from the Alexandria database"}, "ground_state": {"method": "r²SCAN", "program": "our DFT code", "energy_above_hull_meV_per_atom": 19, "magnetic_order": "ferromagnetic"}, "notes_on_the_results": {"notes": ["By Löwdin's projections in our DFT code, Pt's d orbitals hold 9.06 electrons, and dxy + dx²−y² − (dxz + dyz)/2 − dz² is −0.01, with z along the axis of Vzz. These counts move charge from anions to cations, so they compare only between sites with like neighbours, and to about 0.03 electron. A positive imbalance makes Vzz more positive, but uneven p orbitals, which aren't counted, often outweigh it.", "The gradient at Pt is what is left of large parts that cancel.", "The gradient at Ni1 and Ni2 is less sure than the known error says. In our repeats of gradients over 0.3 × 10²¹ V/m² that passed our other checks, our DFT code's and VASP's sizes differed by over a quarter at 17 of 48 sites of Ni, against 4% of the sites of most other elements.", "At Fe, Ni1 and Ni2, a coarser mesh of k-points may change the gradient by up to a quarter, or by 0.04 × 10²¹ V/m² where it is small.", "Where the asymmetry is near 1, Vzz's sign and axis say little.", "The remaining notes are on the crystal's structure and ground state.", "The crystal's relaxation began in space group Immm with 6 atoms in the primitive cell, and didn't keep that symmetry."]}, "run_times": {"this_property": ["Our DFT code, r²SCAN single point with electric field gradients (12 atoms, 1,620 k-points, spin-polarised): 4.1 min on 16 vCPUs (Intel Xeon).", "Our DFT code, r²SCAN single point with electric field gradients on a coarser k-mesh as a check (12 atoms, 735 k-points, spin-polarised): 2.2 min on 16 vCPUs (Intel Xeon).", "Our DFT code, r²SCAN single point (12 atoms, 735 k-points, spin-polarised): 2.9 min on 16 vCPUs (Intel Xeon).", "Together these used 2.4 vCPU-hours."]}}